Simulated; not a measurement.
{"formula": "CaMgPt2Ge2", "space_group": "P-3m1", "property": "plasma frequency and Fermi velocity", "method": {"name": "r²SCAN", "program": "The DFT code and BoltzTraP2 26.3.1", "known_error": "In our tests on 28 metals, its plasma frequencies missed the measured ones by 13% in the median and were mostly too high, most of all in the magnets Fe and FeSn, at 1.7 and 2.6 times the measured."}, "notes": ["BoltzTraP2 interpolated the bands from 238 irreducible k-points. The sums over the Fermi surface are at 300 K, without spin–orbit coupling. The plasma frequency is Drude's, unscreened. All electrons are taken to have one mean free path λ, which isn't calculated. Correlations that make electrons heavier are left out."], "structure": {"cell": {"a": 4.312, "c": 7.014}, "sites": [["Ca", "1a", 0, 0, 0], ["Mg", "1b", 0, 0, 0.5], ["Pt", "2d", "1/3", "2/3", 0.306], ["Ge", "2d", "1/3", "2/3", 0.7097]], "relaxed_in": "r²SCAN", "starting_structure": "a calculated one from the Alexandria database"}, "values": {"plasma_frequency_eV": 5.82, "rms_fermi_velocity_1e5_m_per_s": 8.19, "resistivity_times_mean_free_path_1e-16_ohm_m2": 12.8, "lowest_plasma_frequency_eV": 3.26, "highest_plasma_frequency_eV": 6.75, "resistivity_times_mean_free_path_along_best_axis_1e-16_ohm_m2": 9.98, "resistivity_times_mean_free_path_along_worst_axis_1e-16_ohm_m2": 29.7}, "ground_state": {"method": "r²SCAN", "program": "dft", "energy_above_hull_meV_per_atom": 0, "magnetic_order": "none"}, "notes_on_the_results": {"notes": ["The plasma frequency is 6.75 eV in the ab plane and 3.26 along c, with a root mean square of 5.82. On their own k-mesh, these sums have 0.36 states per eV and atom at the Fermi level.", "The resistivity times λ is 9.98 × 10⁻¹⁶ Ω m² in the ab plane and 29.7 along c, with a harmonic mean of 12.8."]}, "run_times": {"this_property": ["r²SCAN single point with band energies, 2 runs (6 atoms, 450 k-points): 18 s (bands at 94 k-points) and 27 s (bands at 238 k-points) on 4 vCPUs (AMD EPYC).", "r²SCAN single point with band energies (6 atoms, 450 k-points, bands at 320 k-points): 11 s on 16 vCPUs (AMD EPYC).", "BoltzTraP2, band interpolation and Boltzmann transport, 2 runs (6 atoms, 5 bands): 11 s (94 irreducible k-points) and 11 s (238 irreducible k-points) on 4 vCPUs (AMD EPYC).", "Together these used 7.4 vCPU-minutes."]}}